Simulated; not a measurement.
{"formula": "Y3CoAl3Sn2", "space_group": "P-62m", "property": "Bader charges", "method": {"name": "r²SCAN, with Bader's analysis of the density", "program": "our DFT code", "known_error": "In our tests on over 100 crystals, our DFT code's and VASP's mean charges of an element differed by 0.01 e in the median, and by about 0.3 e at most, in perchlorates, where our DFT code's match a calculation with all the electrons."}, "notes": ["A Bader charge is not an oxidation state: in a salt it's usually smaller, and in an alloy it also counts how the atoms share the space.", "Our own script averages the atoms' charges, and gives any maximum of the density on a bond between two like atoms of a non-metal or metalloid to those atoms.", "Electrons between the atoms, as in an electride, count as an atom's unless the density has a maximum there.", "The values leave out spin–orbit coupling.", "The remaining notes are on the crystal's structure and ground state.", "r²SCAN puts the magnetic metals Cr, Fe and Co too low in energy beside many of their compounds, so one that has been made can seem unstable, most of all where that element is among its competing phases."], "caution": "The crystal's structure or ground state is in some doubt; see the notes after the results.", "values": {"mean_charges_e": {"Y": 1.55, "Co": -2.11, "Al": 0.47, "Sn": -1.99}, "mean_basin_volumes_Å3": {"Y": 16.4, "Co": 23.9, "Al": 16.1, "Sn": 35.5}}, "structure": {"cell": {"a": 7.214, "c": 4.272}, "sites": [["Y", "3f", 0.3834, 0, 0], ["Co", "1a", 0, 0, 0], ["Al", "3g", 0.7842, 0, 0.5], ["Sn", "2d", "1/3", "2/3", 0.5]], "relaxed_in": "r²SCAN", "starting_structure": "a calculated one from the Alexandria database"}, "ground_state": {"method": "r²SCAN", "program": "our DFT code", "energy_above_hull_meV_per_atom": 57, "magnetic_order": "antiferromagnetic", "kind_of_order_is_decided_in_this_method": false}, "notes_on_the_results": {"notes": ["The remaining notes are on the crystal's structure and ground state.", "The magnetic order is undecided, since the lowest states are too close to rank with confidence. DFT often gives a metal weak moments that the real one lacks, so this one's may not be real."]}, "run_times": {"this_property": ["Our DFT code, r²SCAN single point with Bader charges (18 atoms, 294 k-points, spin-polarised): 58 s on 16 vCPUs (AMD EPYC)."]}}